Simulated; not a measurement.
{"formula": "Cs2HgTiS4", "space_group": "Fddd", "property": "refractive index and optical absorption", "method": {"name": "r²SCAN+rVV10 by independent particles, moved to HSE06's gap, without excitons, local fields, phonons or spin–orbit coupling", "program": "dft", "known_error": "In our tests on 54 crystals with direct gaps over 1.2 eV, it missed the refractive index measured below the gap by 3% on average, while Abbe numbers were about a quarter too high, and absorption near the edge was often only half the measured."}, "notes": ["If p, d or f levels of Hg form a band edge, spin–orbit coupling mixes them, which can brighten a weak or forbidden transition, though not one that parity forbids, and can shrink the spread between polarisations.", "The onsets share the error of HSE06's gap. In our tests on 150 semiconductors to which it gave 1 to 4 eV, HSE06 missed the measured gap by 0.3 eV on average, and was up to about 1 eV too narrow in ionic ones.", "Coordinates of k are in the reciprocal axes of the conventional cell.", "The remaining notes are on the crystal's structure and ground state.", "The gap in r²SCAN+rVV10 is typically 20 to 30% too narrow, by our tests."], "values": {"refractive_index_at_long_wavelengths": 2.1, "electronic_permittivity": 4.43, "refractive_index_at_589_nm": 2.21, "refractive_index_at_589_nm_by_polarisation": {"along a": 2.29, "along b": 2.18, "along c": 2.15}, "birefringence_at_long_wavelengths": 0.12, "birefringence_at_589_nm": 0.136, "abbe_number": 14, "onset_of_direct_absorption_at_1_per_μm_eV": 3.63, "onset_above_band_gap_eV": 0.17, "onset_of_direct_absorption_at_10_per_μm_eV": 3.85, "direct_absorption_at_589_nm_per_μm": 0, "efficiency_of_an_ideal_solar_cell_0.5_μm_thick_by_direct_absorption_percent": 0.8}, "structure": {"origin_choice": 2, "cell": {"a": 5.983, "b": 13.969, "c": 24.365}, "sites": [["Cs", "16g", 0.125, 0.125, 0.4455], ["Hg", "8a", 0.125, 0.125, 0.125], ["Ti", "8b", 0.125, 0.125, 0.625], ["S", "32h", 0.0891, 0.2786, 0.929]], "relaxed_in": "r²SCAN+rVV10", "starting_structure": "a guess, made by putting other elements into another crystal's structure, and relaxing or resizing it with learned potentials"}, "ground_state": {"method": "r²SCAN+rVV10", "program": "dft", "energy_above_hull_meV_per_atom": 11, "magnetic_order": "none"}, "notes_on_the_results": {"notes": ["Every transition is moved up by 0.80 eV, which makes the least direct gap 3.61 eV, as in HSE06. The band gap in HSE06 is 3.46 eV, and without phonons nothing is absorbed between the two.", "The transition across r²SCAN+rVV10's least direct gap, at a point near k = (0.49, 0, 0.05), is weak: its Kane energy 2|p|²/m is 0.15 eV, as a mean over polarisations (0.00 along a, 0.44 along b and 0.00 along c). The first transition at that point whose mean Kane energy is 1 eV or more lies 0.70 eV higher.", "Some polarisation reaches 1 per μm at 3.61 eV, and at 3.80 eV all of them do, a spread of 0.19 eV. By axis, it is first reached at 3.80 eV along a, 3.61 eV along b and 3.63 eV along c.", "Up to 11 eV, the mean ε₂, smoothed by 0.1 eV, has peaks of 5.7 at 4.5 eV, 6.3 at 5.7 eV, 4.1 at 6.8 eV and 3.7 at 8.3 eV."]}, "run_times": {"this_property": ["HSE06 single point with band energies (16 atoms, 24 k-points, bands at 3 k-points): 21 s on 32 vCPUs (Intel Xeon).", "r²SCAN+rVV10 single point with independent-particle optics (16 atoms, 40 k-points, 173 bands, k·p interpolation between the k-points): 59 s on 4 vCPUs (AMD EPYC).", "r²SCAN+rVV10 single point with independent-particle optics (16 atoms, 40 k-points, 1 k-point for the optics, 47 empty bands): 35 s on 4 vCPUs (AMD EPYC).", "Together these used 17 vCPU-minutes."]}}